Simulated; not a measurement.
{"formula": "La3Co2Ge7", "space_group": "Cmmm", "property": "orbital make-up of the electronic states", "method": {"name": "r²SCAN, with Löwdin's projections of the states", "program": "our DFT code", "known_error": "In our tests on 61 crystals, our DFT code and VASP agreed within 0.05 eV on a centre and 1 point on a share nine times in ten, but another choice of orbitals often changes a share by 10 to 60% of itself, and typically moves a centre by 0.1 eV, or by 0.3 for an early metal's d and 0.7 for a metal's p."}, "notes": ["Our DFT code projects the states on free atoms' orbitals, made orthogonal by Löwdin's method, and our own script averages over energy, so counts and shares are approximate.", "A shell's centre is the mean energy of the middle 80% of its filled states, over all its element's atoms, and its marks are the means around their 10% and 90% points. Its count includes its share of the bonds, so a formally empty shell has one too.", "Energies are from the Fermi level, and states are counted down to −12 eV, or −17 for La 5d, Ge 4s and Ge 4p. A shell may have gaps between its marks, so its centre is a mean and needn't be a level. Weight in a distant band can pull a mark far out, and the centre too.", "Densities of states are of both spins, and are converged to about 5%, except beside narrow peaks and in dips. Those at the Fermi level are averaged over about 0.1 eV, so beside a steep edge they take in its tail.", "The rest of the states lies in shells that aren't named, such as most elements' outer s, or in no orbital, as between the atoms. Most metals' empty p shells aren't projected on, so their neighbours' counts and shares take in part of that weight.", "The d shell of La is wide enough to take in part of the neighbours' states, so its weight in the filled states and at the Fermi level can be too high.", "The f shell of La is empty in the free atom, so its count is mixed in from other states, and its weight in the filled states and at the Fermi level depends much on the projection.", "The remaining notes are on the crystal's structure and ground state.", "r²SCAN puts the magnetic metals Cr, Fe and Co too low in energy beside many of their compounds, so one that has been made can seem unstable, most of all where that element is among its competing phases."], "caution": "The crystal's structure or ground state is in some doubt; see the notes after the results.", "values": {"filled_shells": {"La 5d": {"electrons_per_atom": 2.3, "centre_eV": -2.87, "lower_mark_eV": -8.6, "upper_mark_eV": -0.5}, "La 4f": {"electrons_per_atom": 0.2, "centre_eV": -1.62, "lower_mark_eV": -5.7, "upper_mark_eV": -0.2}, "Co 3d": {"electrons_per_atom": 8.0, "centre_eV": -1.78, "lower_mark_eV": -3.3, "upper_mark_eV": -0.6}, "Ge 4s": {"electrons_per_atom": 1.4, "centre_eV": -8.4, "lower_mark_eV": -10.3, "upper_mark_eV": -4.5}, "Ge 4p": {"electrons_per_atom": 2.7, "centre_eV": -2.85, "lower_mark_eV": -7.3, "upper_mark_eV": -0.8}}, "states_at_the_fermi_level_per_eV_per_atom": 0.56, "mean_states_per_eV_per_atom_in_ranges_from_the_fermi_level": {"−1.5 to 0 eV": 0.78, "−0.3 to 0 eV": 0.59, "0 to 0.3 eV": 0.53, "0 to 1.5 eV": 0.43}, "shares_at_the_fermi_level_percent": {"Co 3d": 34, "Ge 4p": 34, "La 5d": 19, "La 4f": 5, "Ge 4s": 5, "the rest": 4}, "states_at_the_fermi_level_per_eV_per_atom_of_its_element": {"La 5d": 0.43, "La 4f": 0.11, "Co 3d": 1.13, "Ge 4s": 0.046, "Ge 4p": 0.32}}, "structure": {"cell": {"a": 4.283, "b": 25.793, "c": 4.351}, "sites": [["La", "2a", 0, 0, 0], ["La", "4j", 0, 0.3158, 0.5], ["Co", "4i", 0, 0.1273, 0], ["Ge", "2c", 0.5, 0, 0.5], ["Ge", "4i", 0, 0.2195, 0], ["Ge", "4i", 0, 0.4099, 0], ["Ge", "4j", 0, 0.09, 0.5]], "relaxed_in": "r²SCAN", "starting_structure": "a guess, made by putting other elements into another crystal's structure, and relaxing or resizing it with learned potentials"}, "ground_state": {"method": "r²SCAN", "program": "our DFT code", "energy_above_hull_meV_per_atom": 55, "magnetic_order": "ferromagnetic"}, "notes_on_the_results": {"notes": ["Within 1.5 eV of the Fermi level the density of states, per eV and atom and averaged over about 0.1 eV, is highest (1.01) at −1.25 eV. Within 1.5 eV of the Fermi level it is lowest (0.28) at +0.60 eV.", "The remaining notes are on the crystal's structure and ground state.", "DFT often gives a metal weak moments that the real one lacks, so this one's may not be real."]}, "run_times": {"this_property": ["Our DFT code, r²SCAN single point with density of states (12 atoms, 648 k-points, 3,840-point k-mesh for the density of states, spin-polarised): 3.1 min on 16 vCPUs (AMD EPYC)."]}}